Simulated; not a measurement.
{"formula": "InAlAs2", "space_group": "I-42d", "property": "point defect", "of": {"defect": "As on Al's site"}, "method": {"name": "HSE06 supercell at one k-point, with the atoms held where r²SCAN+rVV10 left them after a search in PBEsol, and corrected for its size", "program": "VASP 6.6.1, with our DFT code for the band gap and the permittivities, and pydefect 0.10.1 for the correction", "known_error": "This sort of defect wasn't checked systematically, but donors' levels deeper than 0.1 eV were 0.3 eV from measured ones on average, and anion vacancies' 0.5 eV."}, "notes": ["Charges from +2 to −2 were calculated, in a supercell of 48 atoms whose images lie 11.0 Å apart. There, at one mean-value k-point, away from Γ, VASP relaxed 14 defect structures with PBEsol, and then, with r²SCAN+rVV10, the best at each charge that the defect held. A relaxation stops, often at its first step in the second functional, once it is predicted to gain under 4 meV more in the first or 8 meV in the second, and that gain is counted. One that runs out of steps may have up to 50 meV left. The size correction (after Kumagai and Oba) uses a static permittivity of 12.2 to 12.3 by axis.", "Only the nearest neighbours are listed, so longer bonds may be left out.", "The remaining notes are on the crystal's structure and ground state.", "The gap in r²SCAN+rVV10 is typically 20 to 30% too narrow, by our tests."], "structure": {"cell": {"a": 5.871, "c": 11.689}, "sites": [["In", "4a", 0, 0, 0], ["Al", "4b", 0, 0, 0.5], ["As", "8d", 0.2761, 0.25, 0.125]], "relaxed_in": "r²SCAN+rVV10", "starting_structure": "a calculated one from the Alexandria database"}, "values": {"host_band_gap_eV": 1.64, "stable_charges": [2, 1, 0], "transition_levels": [{"charges": "+2/+1", "above_valence_band_eV": 0.67, "below_conduction_band_eV": 0.97}, {"charges": "+1/0", "above_valence_band_eV": 1.06, "below_conduction_band_eV": 0.58}]}, "ground_state": {"method": "r²SCAN+rVV10", "program": "our DFT code", "energy_above_hull_meV_per_atom": 0, "magnetic_order": "none"}, "notes_on_the_results": {"notes": ["VASP then ran HSE06 on four of the defect's structures and on the perfect cell, with the atoms held. Those are the states that were stable in r²SCAN or might become so, and the hybrid hasn't tested any other charge. The valence-band top is the perfect cell's highest level, moved by r²SCAN's step from its k-point to the true top, and the gap of 1.6 eV is HSE06's by our DFT code.", "As the Fermi level rises through the gap, the defect's charge goes from +2 to +1, then 0. (+2/+1) lies 0.67 eV above the valence-band top and 0.97 eV below the conduction-band bottom. (+1/0) lies 1.06 eV above the valence-band top and 0.58 eV below the conduction-band bottom. No negative state was found to be stable in the gap (though the crossing (0/−1) lies only 0.34 eV inside the conduction band).", "Counting from the valence-band top, the study from r²SCAN+rVV10's energies, in the same gap, has (+2/+1) at 0.54 eV; (+1/0) at 0.96 eV.", "At a charge of +2, it has 4 As at 2.47 Å, where Al had 4 As at 2.45 Å. At a charge of +1, with one unpaired electron and 78% of the atoms' spin on five As, it has 4 As at 2.53 Å, where Al had 4 As at 2.45 Å. At a charge of 0, it has 4 As at 2.56 to 2.59 Å, where Al had 4 As at 2.45 Å.", "The remaining notes are on the crystal's structure and ground state.", "An estimate puts this formula's other structure higher. It rests on a stored DFT result in our DFT code's r²SCAN, shifted by a fit to the scale of our DFT code's r²SCAN+rVV10. Only the shift depends on a structure that a learned potential relaxed."]}, "run_times": {"this_property": ["Our DFT code, r²SCAN single point, 2 runs (8 atoms): 7 s (75 k-points) and 9 s (200 k-points) on 4 vCPUs (AMD EPYC).", "Our DFT code, r²SCAN single point with band energies, 3 runs (8 atoms): from 5 s (5×5×5 k-mesh, bands at 4 k-points) to 12 s (75 k-points, bands at 49 k-points) on 4 vCPUs (AMD EPYC), summing to 26 s.", "Our DFT code, HSE06 single point with band energies (8 atoms, 75 k-points, bands at 3 k-points): 39 s on 16 vCPUs (AMD EPYC).", "Our DFT code, r²SCAN DFPT Γ-point phonons, permittivity and Born charges with their ground state (8 atoms, 147 k-points, 8×8×8 k-mesh for the density and further k-points of its own for the field's response): 49 s on 16 vCPUs (AMD EPYC).", "pydefect, finite-size charge corrections, 17 runs: 2 to 3 s each on 4 vCPUs, summing to 35 s.", "Its runs, timed or not, include those on the perfect crystal, and the semilocal search for the defect's structures."]}}